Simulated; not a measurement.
{"material": "amorphous SiO₂/largely crystalline HfO₂ with an oxide layer of 50% Ag and 50% Sr, at 10.9×10¹⁴ cations/cm²", "family": "thinner and thicker dipole layers between amorphous silica and largely crystalline hafnia", "design": {"dopant": "Ag", "codopant": "Sr", "share": 50, "cations": 12}, "added_cations_1e14_per_cm2": {"Ag": 5.44, "Sr": 5.44}, "method": "Learned potentials made this structure. NEP89 quenched the two films, and PET-MAD relaxed them, and then, with every mass set to 25 u, melted the middle of the stack at 5000 K, held it at 3200 K for 4.5 ps, cooled it to 1400 K in 9 ps and then to 100 K, and relaxed it. r²SCAN at 500 eV (PAW, Γ point, dipole correction) then relaxed it for up to 12 steps, towards 0.12 eV/Å. Atoms tagged 0 stayed where the potentials put them, and those tagged 2 moved as one body. The undoped stacks' and crystalline oxides' values were calculated beforehand in the DFT code, with the same PAW files. A threshold shift is the vacuum step of a blank, which is the same stack with a layer of HfO₂, less this stack's. The blank's layer has as many cations as this one. What HSE06 adds to the blank is taken from a blank with eight. No cell was tested for whether bonds still join the silica to the hafnia.", "check_against_measurements": "At this dose the method failed its check. With La, Al and Y, mean shifts from the blank were 0.37 V off, where predicting no shift gives 0.29, though the three came out in the measured order. From the stack with no layer, which wasn't the check's zero, they were 0.20 V off. The measured values were interpolated or scaled from other doses, and the other elements and quantities are unchecked at this one. No measured shift was compared for Ag. Measured with Sr alone, in other stacks: the most negative of five caps of unknown dose (Kirsch et al., Applied Physics Letters, 2008), whose shifts were 0.25 to 0.6 V in size (Sivasubramani et al., VLSI Symposium 2007).", "limits": "There is no silicon channel, gate metal or fixed charge, and the layer was put at the interface by hand. The potentials have no explicit long-range electrostatics. PET-MAD's energies favour large dipoles more than r²SCAN's do, so it probably exaggerates differences between layers. The slab's free faces can set its gap. The melt's height is fixed by an assumed volume for each oxide, which the added thickness mostly repeats.", "note": "This is one small glass. Its step scatters from glass to glass by 0.6 to 1.2 V, depending on the layer, so only the mean of many is a prediction. A state's shares are as the DFT code divides it among the atoms, and another division would give other shares.", "zero_of_the_shifts": "The blank only adds HfO₂ to HfO₂, which should shift nothing, yet its vacuum step lies 0.41 ± 0.05 V from that of the stack with no layer, for an unknown cause. So the zero of these shifts is unsure by about that much, and those from the blank were mostly more negative than the measured ones.", "threshold_shift_of_all_cells_V": {"mean": -1.502, "standard_error": 0.084, "cells": 121, "mean_from_the_stack_with_no_layer": -1.075}, "r2SCAN": {"vacuum_step_hafnia_less_silica_eV": -0.763, "slab_gap_eV": 2.268, "highest_filled_state_shares": {"O": 0.36, "Si": 0.01, "Hf": 0.01, "Ag": 0.61, "Sr": 0.01}, "lowest_empty_state_shares": {"O": 0.4, "Si": 0.01, "Hf": 0.07, "Ag": 0.49, "Sr": 0.03}, "threshold_shift_V": -1.324, "largest_force_left_eV_per_angstrom": 0.075, "dopants": {"Ag": {"effective_coordination_number": 2.61, "oxygen_bond_angstrom": 2.23, "share_of_its_oxygens_on_Si": 0.67, "share_of_its_oxygens_on_Hf": 0.47}, "Sr": {"effective_coordination_number": 4.87, "oxygen_bond_angstrom": 2.499, "share_of_its_oxygens_on_Si": 0.64, "share_of_its_oxygens_on_Hf": 0.45}}, "Si_O_Si_bridges": 40, "oxygens_on_one_Si": 16, "O_O_bonds": 0}, "structure_from_the_learned_potentials": {"cell_angstrom": [10.5, 10.5, 30.0], "elements": "O O Si O Si O O O O O Si Si O O O O O O O Si O O Si O O O O O Si O O O O Si O Si O Si O O Si O O O Si O O O Si O Si Si Si Si Si O O O O O O O O O Si Si Si Si O Si O Si O O O Hf O O O O O O O Hf Hf O O O O O Hf Hf O O O O O O Hf Hf O O Hf O Hf O O Hf Hf O Hf Hf O O Hf O Hf O O Hf O O O O O O Hf O Hf O O Hf O O O Hf O Hf Hf O O Hf Hf O O Ag Ag Sr Ag Ag O O O O Sr O Sr Ag Sr O O Sr Ag O Sr", "tags": "111011001000011111000100110010101011101010011011010000000011000001111111212212121112222111212211112111111221122112221222212122221122111211222112111111111111111111111", "positions_angstrom": [[2.151, 2.198, 10.474], [10.34, 4.641, 9.681], [2.867, 1.091, 9.338], [2.556, 7.418, 8.752], [4.425, 10.41, 13.801], [8.122, 0.451, 14.202], [2.048, 0.667, 7.924], [3.734, 3.728, 5.991], [1.486, 9.556, 9.93], [0.396, 8.59, 7.707], [4.088, 7.032, 8.401], [5.14, 9.681, 6.872], [4.251, 5.845, 7.314], [6.421, 1.356, 10.472], [8.326, 4.069, 12.415], [6.899, 8.812, 15.28], [0.203, 7.302, 9.934], [3.876, 6.462, 12.307], [7.866, 5.01, 7.602], [4.957, 4.532, 6.675], [5.914, 10.472, 8.074], [8.264, 10.48, 9.274], [1.022, 4.642, 8.565], [4.654, 8.32, 7.611], [5.466, 0.523, 14.925], [6.23, 9.246, 10.298], [7.579, 8.41, 7.903], [7.849, 2.363, 8.341], [1.579, 0.499, 14.161], [9.134, 9.117, 5.83], [3.899, 8.951, 14.071], [1.551, 3.405, 7.653], [7.171, 4.156, 9.995], [1.189, 8.236, 9.055], [0.472, 5.705, 12.026], [10.166, 6.005, 10.697], [8.812, 3.613, 16.375], [7.139, 3.821, 8.421], [4.273, 4.127, 10.968], [9.204, 5.132, 5.459], [3.227, 3.448, 9.949], [6.347, 9.361, 5.797], [3.873, 10.435, 6.199], [2.367, 4.76, 9.491], [9.847, 4.24, 17.401], [7.524, 7.031, 5.716], [6.225, 5.676, 11.873], [3.794, 2.388, 8.85], [2.306, 0.413, 6.341], [3.954, 0.138, 10.07], [7.704, 5.474, 6.053], [7.001, 9.549, 8.897], [0.225, 5.644, 5.846], [2.143, 3.384, 6.111], [7.676, 8.526, 6.277], [5.615, 3.677, 7.892], [6.231, 4.824, 5.647], [2.024, 1.841, 5.608], [4.819, 6.513, 9.753], [9.123, 1.794, 10.769], [0.423, 7.21, 5.39], [0.58, 5.734, 7.44], [1.295, 9.807, 5.675], [1.266, 4.502, 5.282], [0.193, 8.676, 6.115], [4.726, 5.732, 11.21], [7.592, 4.979, 11.346], [7.898, 1.531, 9.771], [8.571, 6.209, 10.876], [7.008, 10.433, 15.26], [5.224, 0.036, 12.381], [5.408, 0.103, 10.801], [9.082, 6.748, 22.883], [3.501, 3.06, 20.052], [7.332, 9.501, 24.657], [5.585, 8.212, 24.277], [3.859, 0.133, 21.116], [2.086, 4.228, 22.694], [3.802, 5.512, 21.083], [3.836, 1.818, 24.716], [0.295, 5.441, 21.07], [3.503, 3.8, 16.734], [9.136, 4.988, 18.743], [9.088, 2.97, 24.282], [0.334, 0.384, 23.183], [5.59, 4.22, 22.697], [0.338, 1.818, 24.71], [1.836, 0.486, 18.978], [0.578, 2.979, 20.628], [6.048, 2.705, 17.634], [9.083, 8.213, 24.276], [9.214, 9.375, 20.437], [3.829, 9.503, 24.651], [7.333, 7.061, 24.704], [1.049, 9.693, 13.362], [0.538, 8.429, 20.133], [3.5, 8.468, 19.76], [7.498, 5.204, 20.946], [7.334, 5.629, 23.177], [5.537, 4.52, 16.96], [7.345, 10.199, 20.932], [6.321, 2.201, 20.308], [5.446, 9.538, 20.44], [2.287, 5.607, 18.93], [2.055, 9.692, 20.489], [3.831, 7.063, 24.703], [3.834, 4.258, 24.649], [4.114, 6.624, 19.323], [2.048, 4.386, 20.566], [0.33, 9.504, 24.648], [3.832, 5.632, 23.177], [7.362, 6.264, 19.116], [5.614, 0.042, 18.767], [7.338, 1.816, 24.718], [3.834, 0.384, 23.189], [0.336, 4.259, 24.645], [0.133, 1.536, 19.313], [5.588, 9.471, 22.699], [2.085, 6.751, 22.879], [5.588, 2.967, 24.284], [2.087, 1.499, 22.895], [9.202, 0.131, 18.843], [5.584, 6.745, 22.887], [0.233, 0.287, 21.074], [2.081, 9.474, 22.693], [9.086, 4.224, 22.694], [2.087, 2.97, 24.279], [5.587, 1.496, 22.902], [7.166, 1.356, 18.645], [1.553, 0.281, 15.788], [9.085, 1.499, 22.898], [7.336, 0.382, 23.19], [4.233, 6.341, 17.334], [5.546, 5.015, 19.158], [8.747, 2.487, 19.575], [2.083, 8.215, 24.273], [0.321, 2.942, 17.817], [5.28, 3.714, 20.654], [0.333, 5.634, 23.172], [7.338, 4.257, 24.652], [9.078, 9.474, 22.697], [9.266, 4.112, 20.628], [2.418, 5.445, 16.81], [0.334, 7.063, 24.699], [5.554, 4.636, 14.994], [7.919, 8.435, 17.16], [4.362, 2.953, 14.315], [9.439, 10.358, 12.389], [7.718, 4.034, 14.51], [0.051, 0.605, 9.33], [2.442, 6.674, 15.304], [3.158, 0.997, 13.769], [7.507, 0.543, 16.708], [0.522, 1.675, 13.756], [9.715, 1.413, 15.866], [8.52, 7.891, 19.238], [0.112, 3.282, 12.041], [0.292, 7.186, 18.336], [5.305, 7.027, 14.427], [6.974, 5.949, 17.222], [0.354, 5.398, 16.852], [3.72, 1.532, 17.799], [2.051, 8.67, 15.974], [5.9, 7.58, 19.837], [1.932, 7.465, 13.021]]}, "structure_after_r2SCAN": {"cell_angstrom": [10.5, 10.5, 30.0], "elements": "O O Si O Si O O O O O Si Si O O O O O O O Si O O Si O O O O O Si O O O O Si O Si O Si O O Si O O O Si O O O Si O Si Si Si Si Si O O O O O O O O O Si Si Si Si O Si O Si O O O Hf O O O O O O O Hf Hf O O O O O Hf Hf O O O O O O Hf Hf O O Hf O Hf O O Hf Hf O Hf Hf O O Hf O Hf O O Hf O O O O O O Hf O Hf O O Hf O O O Hf O Hf Hf O O Hf Hf O O Ag Ag Sr Ag Ag O O O O Sr O Sr Ag Sr O O Sr Ag O Sr", "tags": "111011001000011111000100110010101011101010011011010000000011000001111111212212121112222111212211112111111221122112221222212122221122111211222112111111111111111111111", "positions_angstrom": [[2.178, 2.218, 10.44], [10.301, 4.584, 9.63], [2.896, 1.19, 9.249], [2.556, 7.418, 8.752], [4.002, 10.32, 13.634], [7.594, 0.29, 14.168], [2.048, 0.667, 7.924], [3.734, 3.728, 5.991], [1.506, 9.469, 10.012], [0.396, 8.59, 7.707], [4.088, 7.032, 8.401], [5.14, 9.681, 6.872], [4.251, 5.845, 7.314], [6.394, 1.327, 10.5], [8.228, 4.107, 12.426], [6.348, 8.677, 15.254], [0.212, 7.24, 9.895], [3.742, 6.428, 12.285], [7.866, 5.01, 7.602], [4.957, 4.532, 6.675], [5.914, 10.472, 8.074], [8.254, 10.479, 9.288], [1.022, 4.642, 8.565], [4.654, 8.32, 7.611], [4.947, 0.403, 14.84], [6.199, 9.251, 10.294], [7.579, 8.41, 7.903], [7.849, 2.363, 8.341], [1.15, 0.385, 14.093], [9.134, 9.117, 5.83], [3.48, 8.859, 13.87], [1.551, 3.405, 7.653], [7.127, 4.132, 9.997], [1.189, 8.236, 9.055], [0.347, 5.639, 11.975], [10.098, 5.95, 10.62], [8.174, 3.384, 16.205], [7.139, 3.821, 8.421], [4.268, 4.141, 10.966], [9.204, 5.132, 5.459], [3.215, 3.496, 9.949], [6.347, 9.361, 5.797], [3.873, 10.435, 6.199], [2.347, 4.8, 9.498], [9.153, 4.031, 17.27], [7.524, 7.031, 5.716], [6.173, 5.723, 11.855], [3.791, 2.493, 8.795], [2.306, 0.413, 6.341], [3.942, 0.161, 9.906], [7.704, 5.474, 6.053], [7.001, 9.549, 8.897], [0.225, 5.644, 5.846], [2.143, 3.384, 6.111], [7.676, 8.526, 6.277], [5.615, 3.677, 7.892], [6.231, 4.824, 5.647], [2.024, 1.841, 5.608], [4.802, 6.526, 9.76], [9.06, 1.793, 10.794], [0.423, 7.21, 5.39], [0.58, 5.734, 7.44], [1.295, 9.807, 5.675], [1.266, 4.502, 5.282], [0.193, 8.676, 6.115], [4.672, 5.756, 11.222], [7.522, 5.002, 11.328], [7.862, 1.526, 9.761], [8.508, 6.195, 10.779], [6.458, 10.292, 15.207], [4.924, 0.014, 12.29], [5.326, 0.095, 10.75], [8.296, 6.464, 22.721], [2.728, 2.813, 19.88], [6.546, 9.217, 24.495], [4.798, 7.928, 24.115], [3.085, -0.142, 20.951], [1.3, 3.944, 22.531], [3.014, 5.26, 20.916], [3.05, 1.534, 24.554], [-0.481, 5.188, 20.898], [2.765, 3.606, 16.492], [8.39, 4.76, 18.584], [8.302, 2.686, 24.119], [-0.453, 0.1, 23.021], [4.804, 3.936, 22.534], [-0.448, 1.534, 24.548], [1.054, 0.239, 18.814], [-0.206, 2.723, 20.534], [5.287, 2.448, 17.488], [8.296, 7.929, 24.114], [8.449, 9.103, 20.309], [3.043, 9.218, 24.489], [6.547, 6.777, 24.542], [0.563, 9.591, 13.318], [-0.227, 8.172, 19.969], [2.719, 8.208, 19.577], [6.697, 4.926, 20.776], [6.548, 5.345, 23.015], [4.792, 4.245, 16.796], [6.562, 9.944, 20.778], [5.566, 1.973, 20.186], [4.675, 9.271, 20.266], [1.545, 5.337, 18.733], [1.293, 9.437, 20.318], [3.045, 6.779, 24.541], [3.048, 3.974, 24.487], [3.334, 6.371, 19.148], [1.273, 4.13, 20.383], [-0.457, 9.22, 24.486], [3.046, 5.348, 23.015], [6.581, 6.003, 18.946], [4.86, -0.213, 18.605], [6.552, 1.532, 24.556], [3.048, 0.1, 23.027], [-0.451, 3.975, 24.482], [-0.632, 1.288, 19.218], [4.802, 9.187, 22.536], [1.298, 6.467, 22.717], [4.802, 2.683, 24.122], [1.3, 1.215, 22.733], [8.457, -0.137, 18.742], [4.797, 6.461, 22.725], [-0.527, 0.023, 20.928], [1.295, 9.19, 22.531], [8.3, 3.94, 22.532], [1.301, 2.686, 24.117], [4.801, 1.211, 22.74], [6.411, 1.114, 18.534], [1.235, 0.167, 15.716], [8.298, 1.215, 22.735], [6.549, 0.098, 23.028], [3.505, 6.135, 17.154], [4.765, 4.757, 18.969], [7.995, 2.25, 19.401], [1.297, 7.931, 24.11], [-0.369, 2.754, 17.747], [4.507, 3.475, 20.489], [-0.453, 5.35, 23.009], [6.552, 3.973, 24.49], [8.292, 9.19, 22.535], [8.492, 3.873, 20.471], [1.706, 5.264, 16.585], [-0.452, 6.779, 24.537], [4.937, 4.428, 14.836], [7.407, 8.228, 17.079], [3.783, 2.824, 14.036], [8.93, 10.255, 12.417], [7.09, 3.957, 14.323], [0.134, 0.504, 9.982], [1.798, 6.506, 15.079], [2.696, 0.867, 13.551], [6.931, 0.404, 16.64], [0.077, 1.566, 13.779], [9.176, 1.239, 15.802], [7.756, 7.594, 19.17], [-0.031, 3.272, 12.141], [-0.449, 6.977, 18.149], [4.725, 6.914, 14.626], [6.207, 5.713, 17.046], [-0.355, 5.2, 16.7], [2.916, 1.26, 17.56], [1.406, 8.476, 15.814], [5.124, 7.325, 19.648], [1.711, 7.519, 12.709]]}, "run_times": ["melt and quench of 2 cells with the learned potential PET-MAD, 64 runs (165 atoms): 2,866 to 7,043 s each on 4 vCPUs (AMD EPYC, Intel Xeon).", "r²SCAN relaxation, 124 runs (165 atoms): 115 to 1,288 s each on 16 vCPUs (AMD EPYC, Intel Xeon).", "HSE06 single point, 4 runs (165 atoms): 513 to 999 s each on 16 vCPUs (AMD EPYC, Intel Xeon)."]}